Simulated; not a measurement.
{"formula": "GdI2", "space_group": "P6_3/mmc", "property": "relaxed structure and formation energy", "method": {"name": "r²SCAN+rVV10", "program": "our DFT code", "known_error": "On layered crystals in our tests, it missed measured formation enthalpies by 0.08 eV per atom and volumes by 1.9% on average. Its competing phases and elements may have used any of our builds. Put on one zero, their energies agreed within 0.13 meV per atom in nine of ten, but about one magnetic run in fifty ended in another state."}, "notes": ["A learned potential took the relaxation's first steps, and DFT finished it. No distortion of lower symmetry was looked for, except any that an order of spins or orbitals brings, so the crystal may be unstable against one.", "The values with spin–orbit coupling rest on a further run, with no atom moved and the spins started along c. All the others leave it out. In our tests on six compounds, our DFT code and VASP differed by 0.01 eV per atom on average in the coupling's effect on the formation energy.", "The hull is built from a list of measured and predicted phases of these elements, in the same method. Most of those were relaxed by a learned potential and then loosely by DFT, which in a few left the potential's cell as it was.", "With spin–orbit coupling a gap in r²SCAN+rVV10 is usually too narrow, so it needn't be nearer the real one than the gap without.", "r²SCAN+rVV10 can choose the wrong magnetic order, or give one to a crystal that really has none."], "caution": "Some of these results are doubtful; see the notes after them.", "values": {"formation_energy_eV_per_atom": -1.532, "energy_above_hull_meV_per_atom": 0, "cohesive_energy_eV_per_atom": 3.93, "band_gap_eV": 0.77, "gap_is_direct": true, "least_direct_gap_eV": 0.77, "density_g_per_cm3": 6.24, "volume_Å3_per_atom": 36.44, "magnetic_order": "antiferromagnetic", "kind_of_order_is_decided_in_this_method": false, "net_moment_μB_per_formula_unit": 0.0, "formation_energy_with_spin_orbit_eV_per_atom": -1.516, "band_gap_with_spin_orbit_eV": 0.63, "dimensions_of_bonding": 2, "is_polar": false, "nearest_neighbours_Å": {"Gd–I": 3.13}, "neighbours": {"Gd": "6 I at 3.13 Å [GdI₆ trigonal prism]", "I": "3 Gd at 3.13 Å"}, "lowest_mixture_of_other_formulas": [{"formula": "Gd2I5", "space_group": "P2_1/m", "share_of_atoms": 0.778, "formation_energy_eV_per_atom": -1.558, "structure_is_by_analogy": true}, {"formula": "GdI", "space_group": "R-3m", "share_of_atoms": 0.222, "formation_energy_eV_per_atom": -1.121, "structure_is_from": "Alexandria"}], "energy_above_that_mixture_meV_per_atom": -71}, "measured": ["Measured: saturation moment per atom 2.443 μB (powder, magnetisation).", "Measured: saturation moment per atom 2.44 μB (bulk)."], "structure": {"cell": {"a": 4.085, "c": 15.13}, "sites": [["Gd", "2b", 0, 0, 0.25], ["I", "4f", "1/3", "2/3", 0.1145]], "relaxed_in": "r²SCAN+rVV10", "before_relaxation": {"source": "a calculated one, made by putting other elements into a structure from the Materials Project or the Crystallography Open Database and relaxing it with the learned potential PET-OMat", "space_group": "P6_3/mmc", "cell": {"a": 4.198, "c": 17.95}, "sites": [["Gd", "2b", 0, 0, 0.25], ["I", "4f", "1/3", "2/3", 0.1355]]}}, "notes_on_the_results": {"notes": ["Through its 6 I, Gd shares edges with 6 Gd.", "The strongest bonds, judged by their lengths, form layers, and the shortest contact between those is I–I at 4.19 Å.", "The formation energy is relative to ferromagnetic hcp Gd and solid I₂.", "Another structure of this formula, one from Alexandria in space group R3m, is level with the crystal, and has nearly the same volume.", "The magnetic order is undecided, since the lowest states are too close to rank with confidence.", "The gap depends on the order: in r²SCAN+rVV10 and on the same k-points, another state, with a net moment of 8.0 μB per formula unit, has a gap that is 0.29 eV narrower.", "The band gap is direct, at A.", "At its size, the gap in r²SCAN+rVV10 is typically 20 to 40% too narrow, by our tests, and can be under half the real one."]}, "run_times": {"relaxation_and_ground_state": ["Our DFT code, r²SCAN+rVV10 single point, 5 runs (spin-polarised): from 14 s (6 atoms, 96 k-points, light settings) to 83 s (24 atoms, 24 k-points, light settings) on 4 vCPUs, summing to 2.9 min.", "Our DFT code, r²SCAN+rVV10 single point (24 atoms, 24 k-points, spin-polarised, light settings): 12 s on 16 vCPUs (AMD EPYC).", "Our DFT code, r²SCAN+rVV10 relaxation, 4 runs (6 atoms, spin-polarised): from 15 s (98 k-points, 2 steps) to 33 s (243 k-points, 3 steps) on 4 vCPUs, summing to 95 s.", "Our DFT code, r²SCAN+rVV10 single point, 7 runs (spin-polarised, light settings): from 11 s (6 atoms, 98 k-points) to 33 s (12 atoms, 48 k-points) on 4 vCPUs (Intel Xeon), summing to 2.7 min.", "Our DFT code, r²SCAN+rVV10 single point, 3 runs (12 atoms, spin-polarised, light settings): from 5 s (48 k-points) to 16 s (64 k-points) on 16 vCPUs, summing to 35 s.", "Our DFT code, r²SCAN+rVV10 single point with band energies, 3 runs (6 atoms, spin-polarised): from 11 s (72 k-points, bands at 9 k-points) to 95 s (243 k-points, bands at 79 k-points) on 4 vCPUs (Intel Xeon), summing to 2.1 min.", "Our DFT code, r²SCAN+rVV10+SOC single point with band energies, 2 runs (6 atoms, 72 k-points): 7.8 min (bands at 9 k-points) and 8.4 min (with a search for the band edges over many further k-points) on 4 vCPUs (Intel Xeon).", "Together these used 1.9 vCPU-hours."]}}